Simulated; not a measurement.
{"subject": "Segregation of Zn to the coincidence interface of Ru(0001) with Ta-terminated WC-type TaN(0001)", "series": ["Guests at the coincidence interface of Ru(0001) with Ta-terminated WC-type TaN(0001), in which the guest changes", "Zn at the interfaces of Ru (hcp), in which the other material or the faces that meet changes"], "method": "Plane-wave PAW r²SCAN, at a cutoff of 510 eV, with no spin–orbit coupling, zero-point energy or entropy. The periodic cell has 187 sites and one guest for every 1.01 nm² of the interface, 10.8 Å from its images. Its size is fixed, and its second interface, whose atoms are held, is 13.0 Å away across the Ru. The learned potential PET-MAD proposed forms at the interface from 27 starts. r²SCAN relaxed 7 of those forms, mostly the likeliest to be lowest. The perfect crystal, in a cell of 96 sites, was searched likewise. The starts had the guest both on sites and in holes, and an atom that it replaces goes to the perfect crystal. A guest beside a vacancy wasn't tried, and a large one may lie lower there. Nor was it tried on the sites of the TaN or inside that, where it may lie lower. Relaxations ran to 0.015 eV/Å, looser than the program's default, on 4 k-points with a Gaussian smearing of 0.25 eV. Each energy is a single point on 25 k-points, at a smearing of 0.15 eV, with a search for lower electronic states, extrapolated to no smearing. In those the program solves a few k-points and interpolates to the rest, which isn't its default, and the search's trials take a coarser mesh. The other cells' meshes are about as dense. The other methods are such single points on r²SCAN's lowest structures, scaled to their own volume of Ru: PBEsol (480 eV, lengths × 0.9954) and RPBE (480 eV, lengths × 1.0116). Neighbours are an element's atoms up to 1.25 times as far as its nearest. A Bader charge is left out where the program warned that the basins are ill-defined. A segregation energy is a form's energy less that of the guest's lowest form in the perfect crystal, so a negative one means that the interface binds it. Whether the guest would dissolve or precipitate isn't tested.", "known_errors": "In our tests on 6 cases at interfaces, twice the area moved the lowest segregation energy by 0.04 eV on average (8% of the mean size, and at most 0.11 eV), and the change in the work of separation by 0.07 eV on average (8% of the mean size, and at most 0.18 eV). Harder searches on other potentials found a form over 0.05 eV lower, in the bulk or at the interface, in none of 20 random cases, and on the faces in 4 of 20. None of those tests had a compound wire or SiO2. ", "lab_check": "Too few measurements could be compared to pass or fail our segregation energies at interfaces. Against the only one, a loosely measured enthalpy at Al's interface with Al₂O₃, r²SCAN bound the guest too weakly, by 57% of the measured size.", "clean_interface": {"method": "r²SCAN", "surface_cells_of_wire_and_partner": [16, 13], "angle_between_their_shortest_lattice_vectors_deg": 13.9, "wire_strain_percent": 0, "partner_principal_strains_percent": [2.2, 2.2], "wire_thickness_A": 13.0, "partner_thickness_A": 10.9, "wire_atoms_in_a_full_layer": 16, "wire_atoms_added_at_the_interface": 0, "wires_outer_layers": [{"atoms": 16, "spacing_from_the_partners_first_layer_A": 2.29}], "pairs_across_the_interface": {"Ru-N": {"shortest_A": 3.73}, "Ru-Ta": {"shortest_A": 2.5, "within_3.79_A": {"pairs_per_nm2": 53.3, "mean_A": 3.03}}}, "work_of_separation_J_m2": 5.61, "work_of_parting_one_layer_within_the_wire_J_m2": 4.87, "found_by": "learned potentials' searches over translations and the number of the wire's atoms, with the lowest forms relaxed in r²SCAN. The orientation and termination were chosen, and the interface was kept sharp."}, "in_the_perfect_crystal": [{"form": "in place of Ru", "r²SCAN": {"site_without_the_guest": {"neighbours": "12 Ru at a mean 2.67 Å", "Voronoi_volume_A3": 13.5}, "guest_to_neighbours_A": {"Ru": [2.66, 2.67, 2.67, 2.67, 2.67, 2.67, 2.72, 2.72, 2.72, 2.72, 2.72, 2.72]}, "guest_Voronoi_volume_A3": 13.8, "largest_move_of_the_host_A": 0.03, "guest_Bader_charge_e": 0.32}}], "at_the_interface": [{"form": "in place of Ru, 1.2 Å from the plane", "such_places_per_nm2": 2.96, "r²SCAN": {"site_without_the_guest": {"neighbours": "1 Ta at a mean 2.50 Å and 9 Ru at a mean 2.66 Å", "Voronoi_volume_A3": 14.2}, "guest_to_neighbours_A": {"Ru": [2.5, 2.56, 2.58, 2.66, 2.66, 2.67, 2.68, 2.71, 2.79], "Ta": [2.55]}, "guest_Voronoi_volume_A3": 14.1, "largest_move_of_the_host_A": 0.11, "guest_Bader_charge_e": 0.09}}, {"form": "in place of Ru, 1.1 Å from the plane (the roomiest site)", "such_places_per_nm2": 2.96, "r²SCAN": {"site_without_the_guest": {"neighbours": "3 Ta at a mean 2.90 Å and 9 Ru at a mean 2.70 Å", "Voronoi_volume_A3": 14.5}, "guest_to_neighbours_A": {"Ru": [2.6, 2.64, 2.67, 2.72, 2.72, 2.74, 2.78, 2.79, 2.8], "Ta": [2.66, 2.88, 3.24]}, "guest_Voronoi_volume_A3": 14.8, "largest_move_of_the_host_A": 0.08, "guest_Bader_charge_e": 0.12}}, {"form": "in place of Ru, 1.1 Å from the plane", "such_places_per_nm2": 0.99, "r²SCAN": {"site_without_the_guest": {"neighbours": "9 Ru at a mean 2.71 Å and 3 Ta at a mean 2.81 Å", "Voronoi_volume_A3": 14.5}, "guest_to_neighbours_A": {"Ru": [2.69, 2.69, 2.69, 2.7, 2.7, 2.7, 2.79, 2.8, 2.8], "Ta": [2.83, 2.83, 2.83]}, "guest_Voronoi_volume_A3": 14.8, "largest_move_of_the_host_A": 0.06}}, {"form": "in place of Ru, 1.1 Å from the plane", "such_places_per_nm2": 2.96, "r²SCAN": {"site_without_the_guest": {"neighbours": "9 Ru at a mean 2.68 Å and 3 Ta at a mean 2.88 Å", "Voronoi_volume_A3": 14.3}, "guest_to_neighbours_A": {"Ru": [2.61, 2.64, 2.67, 2.68, 2.7, 2.7, 2.71, 2.76, 2.86], "Ta": [2.78, 2.79, 3.06]}, "guest_Voronoi_volume_A3": 14.6, "largest_move_of_the_host_A": 0.1, "guest_Bader_charge_e": 0.13}}, {"form": "in place of Ru, 1.2 Å from the plane", "such_places_per_nm2": 2.96, "r²SCAN": {"site_without_the_guest": {"neighbours": "2 Ta at a mean 2.83 Å and 9 Ru at a mean 2.68 Å", "Voronoi_volume_A3": 14.3}, "guest_to_neighbours_A": {"Ru": [2.56, 2.61, 2.61, 2.62, 2.68, 2.7, 2.8, 2.82, 2.83], "Ta": [2.62, 3.15, 3.24]}, "guest_Voronoi_volume_A3": 14.6, "largest_move_of_the_host_A": 0.09, "guest_Bader_charge_e": 0.13}}, {"form": "in place of Ru, 1.1 Å from the plane", "such_places_per_nm2": 2.96, "r²SCAN": {"site_without_the_guest": {"neighbours": "3 Ta at a mean 2.89 Å and 9 Ru at a mean 2.70 Å", "Voronoi_volume_A3": 14.5}, "guest_to_neighbours_A": {"Ru": [2.61, 2.66, 2.67, 2.68, 2.7, 2.74, 2.78, 2.79, 2.92], "Ta": [2.67, 2.89, 3.15]}, "guest_Voronoi_volume_A3": 14.9, "largest_move_of_the_host_A": 0.13, "guest_Bader_charge_e": 0.11}}, {"form": "in place of Ru, 3.4 Å from the plane (the tightest site)", "such_places_per_nm2": 0.99, "r²SCAN": {"site_without_the_guest": {"neighbours": "12 Ru at a mean 2.66 Å", "Voronoi_volume_A3": 13.2}, "guest_to_neighbours_A": {"Ru": [2.58, 2.58, 2.58, 2.61, 2.61, 2.61, 2.71, 2.71, 2.71, 2.76, 2.77, 2.77]}, "guest_Voronoi_volume_A3": 13.3, "largest_move_of_the_host_A": 0.07, "guest_Bader_charge_e": 0.34}}], "cohesion": {"method": "The cell is parted between its two materials by 13 Å of vacuum, with a dipole correction, and relaxed. The change in the work of separation is the guest's energy on the faces less that in its lowest form at the interface (Rice and Wang's measure), so a positive one strengthens it and a negative one embrittles it. This is ideal brittle parting, with no plasticity, and it matters only as far as the guest gathers there. r²SCAN relaxed 3 of the potential's forms on the faces. The two materials stay joined at the cell's second interface.", "lab_check": "This sort missed its lab check, of the sign of a guest's effect on adhesion. With the guest in the lowest form that counted on either face, r²SCAN (in some cases r²SCAN+rVV10) had the right sign in 12 of 13 cases where it lowers a measured adhesion, and in 6 of 11 where it raises one (3 of 11 before we found values on oxides' faces unsound, and stopped counting them). With the guest kept on the wire's face those were 9 of 13 and 9 of 11. Most of the measurements are loose, and a bare face can be far more reactive than a real one.", "doubts": ["Some of these results are doubtful; see the notes after them."], "with_the_guest_on_the_face_of_the_wire": {"form": "in place of Ru, 0.2 Å beyond the outermost plane of the face of Ru", "r²SCAN": {"site_without_the_guest": {"neighbours": "9 Ru at a mean 2.66 Å"}, "guest_to_neighbours_A": {"Ru": [2.75, 2.75, 2.75, 2.75, 2.75, 2.75, 2.77, 2.77, 2.77]}, "largest_move_of_the_host_A": 0.04, "guest_Bader_charge_e": 0.24, "change_in_work_function_eV": -0.05, "segregation_energy_eV": -1.27}, "change_in_work_of_separation_eV_per_guest": {"r²SCAN": -0.71, "PBEsol": -0.71, "RPBE": -0.76}}, "with_the_guest_on_the_face_of_the_other_material": {"form": "added, 2.0 Å beyond the outermost plane of the face of TaN", "r²SCAN": {"guest_to_neighbours_A": {"Ta": [2.66, 2.66, 2.66]}, "largest_move_of_the_host_A": 0.06, "guest_Bader_charge_e": -0.32, "change_in_work_function_eV": -0.33}}, "notes_on_the_results": {"doubts": ["In r²SCAN, on the faces, the cell without the guest is magnetic, which may be an artefact.", "The clean Ru parts more easily within itself, so this isn't where the joint would break, and its own atoms may also gain by staying on the other face."]}}, "structure": {"about": "The lowest form at the interface, relaxed in r²SCAN, in Å, from the guest outwards. The interface is normal to z.", "cell": [[10.817, 0.0, 0.0], [-5.409, 9.368, 0.0], [-5.409, 3.123, 23.869]], "atoms": "Zn 0.00 0.00 0.00; Ru -1.30 -0.79 -1.98; Ta 0.48 -0.08 2.50; Ru 0.10 1.59 -2.01; Ru 1.43 -0.78 -2.00; Ru 1.35 -2.28 0.26; Ru 1.49 2.20 0.15; Ru -2.66 0.09 0.27; Ru -1.11 2.44 0.17; Ru -1.35 -2.33 0.27; Ru 2.78 -0.10 0.19; Ru -2.58 1.62 -1.90; Ta -2.44 -0.87 2.55; Ru 0.06 -3.11 -1.89; Ta -1.77 2.02 2.54; Ru 2.83 1.53 -1.92; Ta -0.33 -2.99 2.53; Ta 1.23 2.90 2.52; Ru 0.07 0.01 -4.05; N -1.23 0.39 3.98; Ta 2.54 -2.25 2.52; Ta 3.33 0.74 2.50; N 0.88 -1.75 3.98; Ru -3.96 -0.75 -1.89; N 1.68 1.15 3.96; Ru -2.62 -3.14 -1.88; Ru -3.85 2.43 0.27; Ru 2.77 -3.09 -1.90; Ru -1.25 3.95 -1.92; Ru 1.47 3.88 -1.92; Ru -3.99 -2.29 0.26; Ru 4.15 -0.78 -1.90; Ru 4.20 -2.33 0.26; Ru -2.63 0.04 -4.04; Ru -1.29 -2.34 -4.04; Ru 1.42 -2.34 -4.03; Ru -1.27 2.38 -4.06; Ru 1.45 2.36 -4.06; Ru 2.79 0.02 -4.05; N -2.04 -2.51 4.01; N -0.44 3.27 3.98; Ru -5.31 -0.03 0.24; Ru 2.83 -4.59 0.25; Ta 0.45 -0.07 5.39; Ta -4.61 1.35 2.52; Ta -3.29 -3.66 2.52; N 3.77 -1.02 3.97; Ta -0.88 4.94 2.52; N -4.14 -0.33 3.98; N -3.34 2.55 4.01; Ru -5.28 1.59 -1.89; Ru -3.96 3.94 -1.89; Ta -2.47 -0.81 5.40; Ta -1.65 2.07 5.40; Ru -3.96 2.37 -4.01; Ru 0.08 -4.66 -4.02; Ta -0.38 -2.96 5.40; Ta 5.43 -1.53 2.54; Ta -3.77 4.22 2.53; Ta 1.26 2.81 5.40; Ru 4.13 -2.33 -4.01; Ru 4.15 2.35 -4.02; N 2.91 -3.93 4.00; Ta 2.53 -2.23 5.39; Ru -1.28 -0.77 -6.19; Ta 3.35 0.65 5.39; Ru 1.42 -0.75 -6.20; Ru 0.07 1.59 -6.22; Ru 5.51 -3.11 -1.89; Ru 2.79 -4.65 -4.02; Ru 5.50 0.03 -4.01; Ru -2.63 1.59 -6.18; Ru 0.06 -3.10 -6.18; N -1.21 0.39 6.84; Ru 2.79 1.59 -6.19; Ru -6.60 2.29 0.26; N 0.87 -1.75 6.83; Ru -5.33 4.70 0.28; N 1.69 1.12 6.83; Ta -4.55 1.35 5.40; Ru 5.59 -4.65 0.22; Ta -3.31 -3.69 5.40; Ru -3.98 -0.77 -6.15; Ta -0.82 4.96 5.40; Ru -2.64 -3.12 -6.18; Ru 2.76 -3.09 -6.18; Ru 4.14 -0.75 -6.15; N -2.05 -2.49 6.83; N -0.39 3.28 6.84; N -6.22 1.87 4.00; N 5.83 -3.21 3.97; Ta 5.43 -1.52 5.40; Ta -3.72 4.24 5.40; N 3.78 -1.04 6.83; Ru -6.65 3.90 -1.90; Ta -6.63 3.58 2.53; N -4.13 -0.33 6.84; N -3.30 2.55 6.84; N -5.38 4.72 4.02; Ru 5.50 -4.67 -4.02; Ru 6.85 -2.32 -4.01; Ta 0.46 -0.08 8.27; Ru -5.32 1.60 -6.17; Ru 0.06 0.02 -8.33; Ru -1.27 -5.45 -6.18; Ru 1.43 -5.43 -6.18; Ta -2.45 -0.81 8.27; Ta -1.63 2.07 8.28; Ru -2.63 0.01 -8.29; Ru 1.38 -2.31 -8.30; Ru -1.32 -2.35 -8.31; Ru 2.77 0.05 -8.29; Ru -1.30 2.37 -8.34; Ta -0.37 -2.97 8.26; Ru 1.42 2.37 -8.34; Ru 5.47 -3.11 -6.15; Ta 1.28 2.80 8.28; Ta 2.54 -2.24 8.27; Ta 3.37 0.64 8.27; N -2.46 5.45 6.83; Ru 4.12 -5.44 -6.19; Ru -8.02 4.57 0.27; Ta -6.64 3.53 5.40; N -6.21 1.84 6.83; Ru 4.08 -2.29 -8.24; Ru -3.97 2.39 -8.29; Ta -4.54 1.35 8.27; Ru 0.06 -4.66 -8.32; N 5.85 -3.21 6.84; Ru 4.16 2.37 -8.30; Ta -0.80 4.96 8.27; N -1.18 0.37 9.70; N 0.90 -1.78 9.66; Ru 2.74 -4.62 -8.31; N -5.38 4.72 6.83; Ru 5.51 0.04 -8.24; N 1.72 1.14 9.70; Ta -5.37 -1.53 8.28; Ta -3.71 4.23 8.26; N -8.30 4.02 4.00; N -2.02 -2.51 9.66; N -0.40 3.27 9.70; Ru 8.20 -4.68 -4.01; N 3.80 -1.04 9.70; N -3.30 2.54 9.66; N -4.11 -0.34 9.70; Ru -1.30 -0.78 -10.46; Ru 1.45 -0.65 -10.46; Ru 0.05 1.59 -10.47; Ru 6.83 -5.45 -6.20; Ru -2.60 1.50 -10.46; Ru 0.00 -3.11 -10.49; Ru 2.77 1.62 -10.46; Ru 6.81 -2.36 -8.24; Ru 5.44 -4.66 -8.29; Ru 4.17 -0.67 -10.31; Ta -6.62 3.52 8.26; Ta 0.57 -0.13 11.15; Ru 2.71 -2.96 -10.45; N -2.48 5.43 9.66; N -4.96 -3.21 9.70; Ta -2.39 -0.86 11.15; Ta -1.71 2.00 11.15; N -8.30 4.00 6.83; Ta -0.32 -3.00 11.12; Ta 1.27 2.91 11.15; N -6.19 1.86 9.66; Ta 2.57 -2.28 11.15; Ru 1.40 -5.39 -10.49; Ru 5.59 1.56 -10.45; N -5.36 4.72 9.64; Ru 5.35 -3.07 -10.31; Ta -4.57 1.34 11.15; Ta -0.86 4.93 11.15; Ru 6.84 -0.85 -10.31; Ru 4.07 -5.42 -10.46; Ta -3.75 4.21 11.12; Ta -5.36 -1.53 11.15; Ru 8.18 -4.69 -8.29; Ta -8.71 5.68 8.27; N -8.28 4.02 9.66; Ta -6.61 3.57 11.12; Ta -7.43 0.71 11.15; Ru 6.69 -5.43 -10.46; Ru 8.07 -3.19 -10.45; Ru 9.55 -5.46 -10.49; Ta -8.68 5.72 11.15"}, "run_times": ["relaxations with the learned potential PET-MAD, which propose the guest's sites, 3 runs (96 to 187 atoms): 134 to 204 s each on 16 vCPUs (AMD EPYC, Intel Xeon).", "r²SCAN relaxation, 3 runs (96 to 97 atoms): 80 to 310 s each on 8 vCPUs (AMD EPYC, Intel Xeon).", "r²SCAN single point, with a search for lower electronic states, in the DFT code, 2 runs (96 atoms): 664 to 985 s each on 8 vCPUs (AMD EPYC).", "PBEsol stresses of the perfect crystal, for its lattice, in the DFT code (2 atoms): 13 s on 16 vCPUs (AMD EPYC).", "PBEsol single point, with a search for lower electronic states, in the DFT code, 2 runs (96 atoms): 401 to 578 s each on 8 vCPUs (AMD EPYC).", "RPBE stresses of the perfect crystal, for its lattice, in the DFT code (2 atoms): 13 s on 16 vCPUs (AMD EPYC).", "RPBE single point, with a search for lower electronic states, in the DFT code, 2 runs (96 atoms): 588 to 801 s each on 8 vCPUs (AMD EPYC, Intel Xeon).", "r²SCAN relaxation, 9 runs (187 atoms): 483 to 835 s each on 16 vCPUs (AMD EPYC, AMD EPYC 9755, Intel Xeon).", "r²SCAN single point, with a search for lower electronic states, in the DFT code, 8 runs (187 atoms): 1,811 to 4,905 s each on 16 vCPUs (AMD EPYC, AMD EPYC 9755, Intel Xeon).", "PBEsol single point, with a search for lower electronic states, in the DFT code, 3 runs (187 to 188 atoms): 44 to 69 s each on one H100.", "PBEsol single point, with a search for lower electronic states, in the DFT code, 2 runs (187 atoms): 41 to 51 s each on one H200.", "RPBE single point, with a search for lower electronic states, in the DFT code, 3 runs (187 to 188 atoms): 56 to 92 s each on one H100.", "RPBE single point, with a search for lower electronic states, in the DFT code, 2 runs (187 atoms): 46 to 58 s each on one H200.", "r²SCAN relaxation (187 atoms): 22 s on one H200.", "r²SCAN relaxation, 4 runs (187 to 188 atoms): 23 to 25 s each on one H100.", "r²SCAN single point, with a search for lower electronic states, in the DFT code (187 atoms): 308 s on one H200.", "r²SCAN single point, with a search for lower electronic states, in the DFT code, 2 runs (187 to 188 atoms): 120 to 138 s each on one H100."]}